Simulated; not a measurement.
{"formula": "Sc4Rh2PdGa", "space_group": "R-3m", "property": "Bader charges", "method": {"name": "r²SCAN, with Bader's analysis of the density", "program": "our DFT code", "known_error": "In our tests on over 100 crystals, our DFT code's and VASP's mean charges of an element differed by 0.01 e in the median, and by about 0.3 e at most, in perchlorates, where our DFT code's match a calculation with all the electrons."}, "notes": ["A Bader charge is not an oxidation state: in a salt it's usually smaller, and in an alloy it also counts how the atoms share the space.", "Our own script averages the atoms' charges, and gives any maximum of the density on a bond between two like atoms of a non-metal or metalloid to those atoms.", "Electrons between the atoms, as in an electride, count as an atom's unless the density has a maximum there."], "structure": {"cell": {"a": 4.612, "c": 22.746}, "sites": [["Sc", "6c", 0, 0, 0.1234], ["Sc", "6c", 0, 0, 0.3739], ["Rh", "6c", 0, 0, 0.25], ["Pd", "3a", 0, 0, 0], ["Ga", "3b", 0, 0, 0.5]], "relaxed_in": "r²SCAN", "starting_structure": "a calculated one from the Alexandria database"}, "values": {"mean_charges_e": {"Sc": 1.56, "Rh": -1.81, "Pd": -1.5, "Ga": -1.13}, "mean_basin_volumes_Å3": {"Sc": 10.7, "Rh": 25.6, "Pd": 23.4, "Ga": 22.2}}, "ground_state": {"method": "r²SCAN", "program": "our DFT code", "energy_above_hull_meV_per_atom": 41, "magnetic_order": "none"}, "run_times": {"this_property": ["Our DFT code, r²SCAN single point with Bader charges (8 atoms, 784 k-points): 23 s on 4 vCPUs (AMD EPYC)."]}}